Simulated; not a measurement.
{"material": "amorphous SiO₂/largely crystalline HfO₂ with an oxide layer of 75% Be and 25% Th", "family": "dipole layers between amorphous silica and largely crystalline hafnia", "design": {"dopant": "Be", "codopant": "Th", "share": 25}, "added_cations_1e14_per_cm2": {"Be": 5.44, "Th": 1.81}, "method": "Learned potentials made this structure. NEP89 quenched the two films, and PET-MAD relaxed them, and then, with every mass set to 25 u, melted the middle of the stack at 5000 K, held it at 3200 K for 4.5 ps, cooled it to 1400 K in 9 ps and then to 100 K, and relaxed it. r²SCAN at 500 eV (PAW, Γ point, dipole correction) then relaxed it for up to 12 steps, towards 0.12 eV/Å. Atoms tagged 0 stayed where the potentials put them, and those tagged 2 moved as one body. The undoped stacks' and crystalline oxides' values were calculated beforehand in the DFT code, with the same PAW files. A threshold shift is the vacuum step of a blank, which is the same stack with a layer of HfO₂, less this stack's.", "check_against_measurements": "This method missed its check: for six elements, differences between mean shifts were 0.32 V off, where 0.25 was allowed and predicting no change gives 0.44. That supports a large change's direction, and not its size. The other quantities are unchecked. No measured shift was compared for Be. No measured shift was compared for Th.", "limits": "There is no silicon channel, gate metal or fixed charge, and the layer was put at the interface by hand. The potentials have no explicit long-range electrostatics. PET-MAD's energies favour large dipoles more than r²SCAN's do, so it probably exaggerates differences between layers. The slab's free faces can set its gap. The melt's height is fixed by an assumed volume for each oxide, which the added thickness mostly repeats.", "note": "This is one small glass. Its step scatters from glass to glass by 0.6 to 1.2 V, depending on the layer, so only the mean of many is a prediction. A state's shares are as the DFT code divides it among the atoms, and another division would give other shares.", "zero_of_the_shifts": "The blank only adds HfO₂ to HfO₂, which should shift nothing, yet its vacuum step lies 0.26 ± 0.05 V from that of the stack with no layer, for an unknown cause. So the zero of these shifts is unsure by about that much, and those from the blank were mostly more negative than the measured ones. This layer's mean shift is negative from the blank and positive from the stack with no layer, so the calculation doesn't show which way it moves a threshold.", "threshold_shift_of_all_cells_V": {"mean": -0.109, "standard_error": 0.065, "cells": 127, "mean_from_the_stack_with_no_layer": 0.157}, "r2SCAN": {"vacuum_step_hafnia_less_silica_eV": -1.813, "slab_gap_eV": 4.065, "highest_filled_state_shares": {"Si": 0.01, "O": 0.93, "Hf": 0.04, "Be": 0.02, "Th": 0.0}, "lowest_empty_state_shares": {"Si": 0.0, "O": 0.4, "Hf": 0.6, "Be": 0.0, "Th": 0.0}, "threshold_shift_V": 0.572, "largest_force_left_eV_per_angstrom": 0.113, "dopants": {"Be": {"effective_coordination_number": 2.83, "oxygen_bond_angstrom": 1.556, "share_of_its_oxygens_on_Si": 0.76, "share_of_its_oxygens_on_Hf": 0.41}, "Th": {"effective_coordination_number": 5.02, "oxygen_bond_angstrom": 2.286, "share_of_its_oxygens_on_Si": 0.2, "share_of_its_oxygens_on_Hf": 0.7}}, "Si_O_Si_bridges": 39, "oxygens_on_one_Si": 18, "O_O_bonds": 0}, "structure_from_the_learned_potentials": {"cell_angstrom": [10.5, 10.5, 28.0], "elements": "Si Si O O O O Si Si O Si Si Si O O Si O O O O O Si Si Si O Si Si O O Si Si O Si O O O O O Si Si O O O O O O O O O O O Si O Si O O O Si O O O Si O O O O O O O O Si Si O O O O O Hf Hf Hf O O O Hf O O O O O Hf O Hf O Hf O O O O Hf O O Hf O Hf Hf Hf O O Hf Hf O Hf O O O O O Hf O O O O O Hf Hf Hf O Hf O Hf O O O O O O Hf O O O O O Hf O Hf O O Be O Be Th Be Be O O Be Be O O O O Th O", "tags": "111011101000100000101010100111110001000011100110010010100101111001100101112111111212122221212121122212221112112222121112212121122211112222221121111111111111111111", "positions_angstrom": [[10.254, 3.372, 14.378], [8.169, 1.006, 9.24], [1.908, 5.712, 9.575], [2.651, 1.291, 7.229], [1.132, 2.938, 15.222], [2.909, 4.063, 13.871], [4.516, 6.761, 11.15], [8.625, 1.405, 6.12], [7.441, 4.079, 11.72], [2.862, 2.906, 7.16], [1.826, 6.92, 8.513], [10.411, 3.842, 6.07], [3.662, 6.029, 12.347], [6.499, 3.457, 7.393], [7.624, 4.631, 7.437], [4.256, 3.054, 6.238], [7.015, 5.874, 6.613], [8.949, 10.359, 5.697], [4.489, 5.52, 10.042], [7.37, 8.236, 5.572], [7.415, 7.76, 11.694], [3.783, 0.12, 7.267], [3.108, 4.663, 9.792], [3.461, 9.398, 6.236], [6.568, 3.297, 12.87], [7.291, 8.768, 8.778], [8.755, 1.414, 7.763], [6.72, 3.866, 14.392], [8.857, 6.342, 14.137], [8.124, 3.839, 10.229], [7.504, 9.324, 12.204], [3.167, 0.319, 14.92], [2.096, 7.242, 5.367], [6.136, 8.044, 7.888], [7.091, 1.838, 5.634], [5.026, 3.583, 12.409], [9.135, 4.276, 6.983], [0.604, 6.722, 5.854], [6.324, 7.329, 6.424], [3.176, 3.6, 8.618], [0.546, 3.001, 12.934], [9.721, 10.468, 12.966], [7.519, 2.399, 9.783], [7.843, 4.937, 9.001], [9.776, 2.42, 5.488], [7.693, 7.898, 10.102], [1.656, 8.352, 9.281], [1.421, 3.504, 6.653], [3.222, 7.095, 7.689], [9.718, 3.76, 10.526], [3.409, 7.758, 6.211], [8.639, 8.682, 7.819], [3.294, 5.156, 15.131], [4.869, 7.239, 5.702], [3.877, 8.094, 10.579], [10.0, 7.893, 5.589], [8.78, 8.806, 6.17], [2.391, 10.28, 11.034], [7.026, 10.352, 9.026], [2.71, 1.231, 13.594], [3.673, 4.409, 12.44], [6.091, 4.638, 16.887], [9.993, 7.439, 14.629], [5.224, 0.85, 7.042], [3.758, 9.966, 8.728], [9.682, 4.885, 14.167], [2.738, 3.869, 11.202], [0.204, 5.249, 5.233], [0.657, 6.54, 7.471], [2.892, 9.248, 9.925], [5.748, 2.313, 6.521], [9.134, 0.428, 10.379], [3.292, 4.428, 16.623], [3.606, 2.662, 18.484], [7.847, 2.629, 22.761], [1.949, 9.731, 15.23], [7.462, 6.26, 17.341], [4.894, 4.365, 18.547], [4.754, 7.913, 18.627], [3.241, 7.864, 17.266], [5.945, 7.09, 11.823], [2.597, 6.134, 22.755], [9.925, 7.929, 18.648], [10.289, 2.632, 22.704], [8.857, 2.603, 18.573], [7.849, 6.128, 22.756], [2.59, 9.633, 22.759], [10.242, 7.885, 20.747], [8.993, 7.881, 22.334], [4.632, 10.202, 14.758], [6.406, 9.629, 21.234], [0.877, 2.567, 19.067], [8.994, 0.878, 22.336], [0.764, 7.811, 16.937], [7.52, 4.376, 20.944], [6.073, 7.893, 17.144], [8.783, 9.646, 18.91], [3.741, 0.88, 22.334], [4.993, 0.879, 20.749], [7.522, 0.877, 20.948], [1.929, 2.64, 17.258], [4.993, 7.878, 20.747], [3.741, 7.882, 22.331], [3.743, 4.381, 22.336], [9.92, 0.866, 18.651], [6.118, 0.866, 17.076], [0.889, 4.445, 17.35], [1.157, 6.134, 21.228], [7.305, 9.604, 17.302], [6.155, 6.12, 19.05], [6.407, 6.128, 21.233], [7.521, 7.88, 20.946], [4.993, 4.38, 20.751], [10.244, 0.88, 20.748], [0.882, 9.52, 19.017], [10.29, 6.133, 22.701], [2.124, 6.14, 17.565], [6.866, 1.72, 13.05], [6.091, 9.642, 19.073], [2.271, 7.885, 20.94], [2.272, 0.884, 20.943], [3.624, 9.903, 18.605], [6.406, 2.626, 21.234], [6.144, 10.427, 13.417], [1.154, 9.634, 21.229], [8.615, 7.978, 17.053], [4.877, 1.006, 18.621], [10.285, 9.634, 22.704], [1.158, 2.633, 21.231], [2.596, 2.633, 22.76], [8.837, 6.182, 18.893], [8.696, 4.593, 16.971], [0.865, 6.274, 19.124], [7.526, 6.231, 15.108], [5.032, 9.629, 22.702], [8.994, 4.378, 22.332], [5.038, 2.629, 22.708], [5.039, 6.133, 22.707], [7.842, 9.63, 22.767], [2.272, 4.382, 20.944], [8.751, 0.61, 16.911], [9.889, 4.38, 18.654], [10.244, 4.379, 20.746], [2.103, 9.589, 17.338], [0.803, 0.83, 17.157], [3.182, 1.13, 16.366], [0.122, 3.342, 11.548], [3.654, 5.977, 18.84], [6.191, 5.218, 15.023], [9.735, 10.165, 14.958], [3.272, 0.367, 12.109], [1.94, 2.625, 13.849], [4.737, 0.082, 12.151], [8.405, 6.841, 12.627], [8.884, 10.301, 11.714], [0.772, 7.179, 15.436], [7.529, 9.81, 15.094], [4.734, 5.7, 14.806], [6.106, 2.722, 19.062], [9.169, 2.3, 14.875], [7.554, 2.688, 16.56], [2.021, 6.192, 15.343]]}, "structure_after_r2SCAN": {"cell_angstrom": [10.5, 10.5, 28.0], "elements": "Si Si O O O O Si Si O Si Si Si O O Si O O O O O Si Si Si O Si Si O O Si Si O Si O O O O O Si Si O O O O O O O O O O O Si O Si O O O Si O O O Si O O O O O O O O Si Si O O O O O Hf Hf Hf O O O Hf O O O O O Hf O Hf O Hf O O O O Hf O O Hf O Hf Hf Hf O O Hf Hf O Hf O O O O O Hf O O O O O Hf Hf Hf O Hf O Hf O O O O O O Hf O O O O O Hf O Hf O O Be O Be Th Be Be O O Be Be O O O O Th O", "tags": "111011101000100000101010100111110001000011100110010010100101111001100101112111111212122221212121122212221112112222121112212121122211112222221121111111111111111111", "positions_angstrom": [[10.295, 3.608, 14.251], [8.162, 1.012, 9.227], [1.924, 5.714, 9.572], [2.651, 1.291, 7.229], [1.163, 3.192, 15.107], [2.985, 4.25, 13.824], [4.546, 6.836, 11.087], [8.625, 1.405, 6.12], [7.575, 4.15, 11.693], [2.862, 2.906, 7.16], [1.826, 6.92, 8.513], [10.411, 3.842, 6.07], [3.646, 6.131, 12.254], [6.499, 3.457, 7.393], [7.624, 4.631, 7.437], [4.256, 3.054, 6.238], [7.015, 5.874, 6.613], [8.949, 10.359, 5.697], [4.522, 5.592, 9.978], [7.37, 8.236, 5.572], [7.423, 7.842, 11.649], [3.783, 0.12, 7.267], [3.155, 4.698, 9.76], [3.461, 9.398, 6.236], [6.637, 3.466, 12.838], [7.291, 8.768, 8.778], [8.755, 1.414, 7.763], [6.768, 4.12, 14.322], [8.924, 6.563, 14.042], [8.17, 3.83, 10.186], [7.51, 9.414, 12.131], [3.189, 0.584, 14.776], [2.096, 7.242, 5.367], [6.136, 8.044, 7.888], [7.091, 1.838, 5.634], [5.116, 3.757, 12.342], [9.135, 4.276, 6.983], [0.604, 6.722, 5.854], [6.324, 7.329, 6.424], [3.176, 3.6, 8.618], [0.596, 3.209, 12.831], [9.748, 10.634, 12.861], [7.509, 2.396, 9.797], [7.843, 4.937, 9.001], [9.776, 2.42, 5.488], [7.71, 7.898, 10.071], [1.655, 8.35, 9.287], [1.421, 3.504, 6.653], [3.222, 7.095, 7.689], [9.775, 3.708, 10.369], [3.409, 7.758, 6.211], [8.639, 8.682, 7.819], [3.348, 5.459, 14.985], [4.869, 7.239, 5.702], [3.906, 8.179, 10.566], [10.0, 7.893, 5.589], [8.78, 8.806, 6.17], [2.384, 10.337, 11.004], [7.026, 10.352, 9.026], [2.752, 1.485, 13.452], [3.735, 4.522, 12.379], [6.117, 4.987, 16.715], [10.038, 7.678, 14.499], [5.224, 0.85, 7.042], [3.758, 9.966, 8.728], [9.746, 5.12, 14.073], [2.826, 3.901, 11.172], [0.204, 5.249, 5.233], [0.657, 6.54, 7.471], [2.876, 9.279, 9.913], [5.748, 2.313, 6.521], [9.172, 0.427, 10.31], [3.342, 4.771, 16.495], [3.629, 3.002, 18.318], [7.852, 2.997, 22.588], [1.953, 10.023, 15.092], [7.502, 6.605, 17.181], [4.911, 4.719, 18.368], [4.782, 8.253, 18.459], [3.274, 8.208, 17.12], [5.962, 7.159, 11.796], [2.602, 6.502, 22.581], [9.948, 8.272, 18.478], [10.293, 3.0, 22.53], [8.891, 2.937, 18.412], [7.854, 6.496, 22.583], [2.595, 10.001, 22.585], [10.247, 8.252, 20.574], [8.998, 8.249, 22.16], [4.631, 10.418, 14.63], [6.411, 9.997, 21.06], [0.898, 2.923, 18.906], [8.999, 1.246, 22.162], [0.802, 8.138, 16.761], [7.524, 4.743, 20.771], [6.099, 8.231, 16.983], [8.796, 9.98, 18.771], [3.745, 1.248, 22.161], [4.997, 1.247, 20.576], [7.527, 1.244, 20.774], [1.954, 2.964, 17.111], [4.998, 8.246, 20.574], [3.745, 8.25, 22.158], [3.748, 4.749, 22.162], [9.936, 1.198, 18.493], [6.13, 1.208, 16.91], [0.926, 4.78, 17.183], [1.162, 6.502, 21.054], [7.312, 9.941, 17.148], [6.176, 6.474, 18.879], [6.412, 6.496, 21.059], [7.526, 8.248, 20.772], [4.997, 4.747, 20.577], [10.249, 1.248, 20.575], [0.898, 9.866, 18.856], [10.294, 6.501, 22.528], [2.158, 6.478, 17.403], [6.886, 1.891, 13.079], [6.101, 9.995, 18.907], [2.275, 8.252, 20.766], [2.277, 1.251, 20.769], [3.638, 10.253, 18.46], [6.411, 2.994, 21.061], [6.154, 10.586, 13.304], [1.159, 10.001, 21.055], [8.652, 8.332, 16.883], [4.887, 1.355, 18.452], [10.29, 10.001, 22.53], [1.162, 3.0, 21.057], [2.6, 3.001, 22.586], [8.862, 6.538, 18.731], [8.719, 4.92, 16.835], [0.89, 6.629, 18.951], [7.572, 6.509, 14.985], [5.036, 9.997, 22.528], [8.999, 4.745, 22.158], [5.042, 2.997, 22.534], [5.044, 6.501, 22.534], [7.847, 9.997, 22.593], [2.276, 4.75, 20.771], [8.769, 0.931, 16.77], [9.918, 4.723, 18.481], [10.248, 4.746, 20.572], [2.132, 9.926, 17.198], [0.834, 1.16, 17.017], [3.216, 1.42, 16.213], [0.184, 3.375, 11.413], [3.672, 6.32, 18.687], [6.219, 5.476, 14.949], [9.75, 10.42, 14.854], [3.304, 0.547, 11.964], [1.98, 2.86, 13.744], [4.777, 0.326, 12.018], [8.466, 6.956, 12.522], [8.897, 10.35, 11.654], [0.844, 7.493, 15.264], [7.53, 10.083, 14.982], [4.789, 5.988, 14.648], [6.124, 3.079, 18.878], [9.196, 2.557, 14.741], [7.573, 2.996, 16.426], [2.084, 6.506, 15.165]]}, "run_times": ["melt and quench of 2 cells with the learned potential PET-MAD, 64 runs (162 atoms): 2,350 to 7,315 s each on 4 vCPUs (AMD EPYC, Intel Xeon).", "r²SCAN relaxation, 128 runs (162 atoms): 141 to 1,270 s each on 16 vCPUs (AMD EPYC, Intel Xeon).", "HSE06 single point, 4 runs (162 atoms): 645 to 1,052 s each on 16 vCPUs (AMD EPYC, Intel Xeon)."]}